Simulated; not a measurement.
{"subject": "Segregation of Ta to the coincidence interface of Ir(111) with O-terminated α-quartz SiO2(0001)", "series": ["Guests at the coincidence interface of Ir(111) with O-terminated α-quartz SiO2(0001), in which the guest changes", "Ta at the interfaces of Ir (fcc), in which the other material or the faces that meet changes"], "method": "Plane-wave PAW r²SCAN, at a cutoff of 570 eV, with no spin–orbit coupling, zero-point energy or entropy. The periodic cell has 146 sites and one guest for every 0.83 nm² of the interface, 9.8 Å from its images. Its size is fixed, and its second interface, whose atoms are held, is 12.7 Å away across the Ir. The learned potential PET-MAD proposed forms at the interface from 41 starts. r²SCAN relaxed 9 of those forms, mostly the likeliest to be lowest. The perfect crystal, in a cell of 108 sites, was searched likewise. The starts had the guest both on sites and in holes, and an atom that it replaces goes to the perfect crystal. A guest beside a vacancy wasn't tried, and a large one may lie lower there. Nor was it tried on the sites of the SiO2 or inside that, where it may lie lower. Relaxations ran to 0.015 eV/Å, looser than the program's default, on 6 k-points with a Gaussian smearing of 0.25 eV. Each energy is a single point on 31 k-points, at a smearing of 0.15 eV, with a search for lower electronic states, extrapolated to no smearing. In those the program solves a few k-points and interpolates to the rest, which isn't its default, and the search's trials take a coarser mesh. The other cells' meshes are about as dense. The other methods are such single points on r²SCAN's lowest structures, scaled to their own volume of Ir: PBEsol (510 eV, lengths × 0.9959) and RPBE (510 eV, lengths × 1.011). Neighbours are an element's atoms up to 1.25 times as far as its nearest. A segregation energy is a form's energy less that of the guest's lowest form in the perfect crystal, so a negative one means that the interface binds it. Whether the guest would dissolve or precipitate isn't tested.", "known_errors": "In our tests on 6 cases at interfaces, twice the area moved the lowest segregation energy by 0.04 eV on average (8% of the mean size, and at most 0.11 eV), and the change in the work of separation by 0.07 eV on average (8% of the mean size, and at most 0.18 eV). Harder searches on other potentials found a form over 0.05 eV lower, in the bulk or at the interface, in none of 20 random cases, and on the faces in 4 of 20. None of those tests had a compound wire or SiO2. ", "lab_check": "Too few measurements could be compared to pass or fail our segregation energies at interfaces. Against the only one, a loosely measured enthalpy at Al's interface with Al₂O₃, r²SCAN bound the guest too weakly, by 57% of the measured size.", "clean_interface": {"method": "r²SCAN", "surface_cells_of_wire_and_partner": [13, 4], "angle_between_their_shortest_lattice_vectors_deg": 13.9, "wire_strain_percent": 0, "partner_principal_strains_percent": [-0.4, -0.4], "wire_thickness_A": 12.7, "partner_thickness_A": 11.1, "wire_atoms_in_a_full_layer": 13, "wire_atoms_added_at_the_interface": 0, "wires_outer_layers": [{"atoms": 13, "spacing_from_the_partners_first_layer_A": 1.86}], "pairs_across_the_interface": {"Ir-O": {"shortest_A": 1.94, "within_2.48_A": {"pairs_per_nm2": 14.4, "mean_A": 2.1}}, "Ir-Si": {"shortest_A": 3.01, "within_3.02_A": {"pairs_per_nm2": 1.2, "mean_A": 3.01}}}, "work_of_parting_one_layer_within_the_wire_J_m2": 5.17, "bonds_that_the_partners_bare_face_formed_A": {"O-O": [1.6, 1.61, 1.61, 1.61]}, "partner": "Every layer of it has distorted, by 0.25 to 0.74 Å.", "found_by": "learned potentials' searches over translations and the number of the wire's atoms, with the lowest forms relaxed in r²SCAN. The orientation and termination were chosen, and the interface was kept sharp."}, "doubts": ["Some of these results are doubtful; see the notes after them."], "in_the_perfect_crystal": [{"form": "in place of Ir", "r²SCAN": {"site_without_the_guest": {"neighbours": "12 Ir at a mean 2.72 Å", "Voronoi_volume_A3": 14.2}, "guest_to_neighbours_A": {"Ir": [2.72, 2.72, 2.72, 2.72, 2.72, 2.72, 2.72, 2.72, 2.72, 2.72, 2.72, 2.72]}, "guest_Voronoi_volume_A3": 14.2, "largest_move_of_the_host_A": 0.03, "guest_Bader_charge_e": 1.77}}], "at_the_interface": [{"form": "interstitial, 1.3 Å from the plane, towards the SiO2", "such_places_per_nm2": 1.2, "r²SCAN": {"nearest_site_of_the_clean_cell_A": 1.93, "guest_to_neighbours_A": {"O": [1.91, 1.93, 1.97, 2.26], "Ir": [2.42, 2.97, 3.02]}, "guest_Voronoi_volume_A3": 11.6, "largest_move_of_the_host_A": 1.17, "guest_Bader_charge_e": 2.46, "segregation_energy_eV": -2.46}}, {"form": "in place of Ir, 0.7 Å from the plane", "such_places_per_nm2": 1.2, "r²SCAN": {"site_without_the_guest": {"neighbours": "2 O at a mean 2.15 Å and 9 Ir at a mean 2.79 Å", "Voronoi_volume_A3": 13.6}, "guest_off_that_site_A": 0.35, "guest_to_neighbours_A": {"O": [1.91, 2.06]}, "guest_Voronoi_volume_A3": 13.9, "largest_move_of_the_host_A": 0.75, "guest_Bader_charge_e": 2.17, "segregation_energy_eV": -2.28}}, {"form": "in place of Ir, 0.4 Å from the plane", "such_places_per_nm2": 1.2, "r²SCAN": {"site_without_the_guest": {"neighbours": "2 O at a mean 2.54 Å and 9 Ir at a mean 2.70 Å", "Voronoi_volume_A3": 14.3}, "guest_off_that_site_A": 0.61, "guest_to_neighbours_A": {"O": [2.07, 2.12, 2.19], "Ir": [2.72, 2.72, 2.79, 2.79, 2.83, 2.86, 3.09, 3.15, 3.17]}, "guest_Voronoi_volume_A3": 12.9, "largest_move_of_the_host_A": 0.94, "guest_Bader_charge_e": 2.21, "segregation_energy_eV": -1.82}}, {"form": "interstitial, 1.0 Å from the plane, towards the SiO2", "such_places_per_nm2": 1.2, "r²SCAN": {"nearest_site_of_the_clean_cell_A": 1.37, "guest_to_neighbours_A": {"O": [1.89, 2.0, 2.22], "Ir": [2.41, 2.47]}, "guest_Voronoi_volume_A3": 12.8, "largest_move_of_the_host_A": 1.16, "guest_Bader_charge_e": 2.25, "segregation_energy_eV": -1.38}}, {"form": "in place of Ir, 0.2 Å from the plane", "such_places_per_nm2": 1.2, "r²SCAN": {"site_without_the_guest": {"neighbours": "1 O at a mean 2.15 Å and 9 Ir at a mean 2.71 Å", "Voronoi_volume_A3": 14.3}, "guest_off_that_site_A": 0.78, "guest_to_neighbours_A": {"O": [1.88, 2.14]}, "guest_Voronoi_volume_A3": 14.3, "largest_move_of_the_host_A": 1.15, "guest_Bader_charge_e": 2.16, "segregation_energy_eV": -1.37}}, {"form": "in place of Ir, 0.4 Å from the plane", "such_places_per_nm2": 1.2, "r²SCAN": {"site_without_the_guest": {"neighbours": "2 O at a mean 2.61 Å and 9 Ir at a mean 2.70 Å", "Voronoi_volume_A3": 14.7}, "guest_off_that_site_A": 0.63, "guest_to_neighbours_A": {"O": [2.07, 2.17, 2.19], "Ir": [2.72, 2.73, 2.73, 2.83, 2.83, 2.84, 3.14, 3.16, 3.19]}, "guest_Voronoi_volume_A3": 13.0, "largest_move_of_the_host_A": 0.98, "guest_Bader_charge_e": 2.19, "segregation_energy_eV": -1.33}}, {"form": "in place of Ir, 0.9 Å from the plane (the tightest site)", "such_places_per_nm2": 1.2, "r²SCAN": {"site_without_the_guest": {"neighbours": "1 O at a mean 1.94 Å and 9 Ir at a mean 2.71 Å", "Voronoi_volume_A3": 13.2}, "guest_to_neighbours_A": {"O": [1.85]}, "guest_Voronoi_volume_A3": 13.8, "largest_move_of_the_host_A": 0.16, "guest_Bader_charge_e": 2.03, "segregation_energy_eV": -1.19}}, {"form": "in place of Ir, 1.0 Å from the plane (the roomiest site)", "such_places_per_nm2": 1.2, "r²SCAN": {"site_without_the_guest": {"neighbours": "9 Ir at a mean 2.69 Å, 5 O at a mean 3.34 Å and 2 Si at a mean 3.95 Å", "Voronoi_volume_A3": 16.3}, "guest_to_neighbours_A": {"Ir": [2.65, 2.67, 2.69, 2.7, 2.71, 2.71, 2.73, 2.74, 2.78], "O": [2.93, 3.14, 3.38, 3.4, 3.41], "Si": [3.47, 4.32]}, "guest_Voronoi_volume_A3": 16.0, "largest_move_of_the_host_A": 0.15, "guest_Bader_charge_e": 1.75, "segregation_energy_eV": 0.03}}], "lowest_form": {"segregation_energy_eV": {"r²SCAN": -2.46}, "agreement": "In r²SCAN the interface binds the guest."}, "cohesion": {"method": "The cell is parted between its two materials by 13 Å of vacuum, with a dipole correction, and relaxed. The change in the work of separation is the guest's energy on the faces less that in its lowest form at the interface (Rice and Wang's measure), so a positive one strengthens it and a negative one embrittles it. This is ideal brittle parting, with no plasticity, and it matters only as far as the guest gathers there. r²SCAN relaxed 3 of the potential's forms on the faces. The two materials stay joined at the cell's second interface.", "lab_check": "This sort missed its lab check, of the sign of a guest's effect on adhesion. With the guest in the lowest form that counted on either face, r²SCAN (in some cases r²SCAN+rVV10) had the right sign in 12 of 13 cases where it lowers a measured adhesion, and in 6 of 11 where it raises one (3 of 11 before we found values on oxides' faces unsound, and stopped counting them). With the guest kept on the wire's face those were 9 of 13 and 9 of 11. Most of the measurements are loose, and a bare face can be far more reactive than a real one.", "doubts": ["The bare oxygen-rich face is far more reactive than a real one, and the lowest way of pairing its oxygens wasn't searched for.", "Some of these results are doubtful; see the notes after them."], "with_the_guest_on_the_face_of_the_wire": {"form": "in place of Ir, 2.1 Å beneath the outermost plane of the face of Ir", "r²SCAN": {"site_without_the_guest": {"neighbours": "12 Ir at a mean 2.71 Å", "Voronoi_volume_A3": 14.0}, "guest_to_neighbours_A": {"Ir": [2.64, 2.64, 2.64, 2.7, 2.71, 2.71, 2.71, 2.71, 2.71, 2.77, 2.78, 2.78]}, "guest_Voronoi_volume_A3": 14.0, "largest_move_of_the_host_A": 0.05, "guest_Bader_charge_e": 1.81, "change_in_work_function_eV": -0.08}, "change_in_work_of_separation_eV_per_guest": {"r²SCAN": 1.9}, "at_this_coverage": {"r²SCAN": {"J_m2": 0.37, "percent_of_the_clean_work": 10.5}}}, "with_the_guest_on_the_face_of_the_other_material": "No value is given. That parting may be the easier one.", "notes_on_the_results": {"doubts": ["So its faces are metastable, and the value of a guest that disturbs them is unsure by up to about 3.6 eV."]}}, "structure": {"about": "The lowest form at the interface, relaxed in r²SCAN, in Å, from the guest outwards. The interface is normal to z.", "cell": [[9.515, 2.354, 0.0], [-6.797, 7.063, 0.0], [0.9, 0.048, 23.887]], "atoms": "Ta 0.00 0.00 0.00; O 0.31 1.89 0.01; O -1.76 -0.31 0.73; O 1.93 -0.40 0.05; O -0.10 -1.93 1.17; Ir -0.83 -0.38 -2.24; Si -1.80 -1.93 0.95; Ir 1.98 -0.36 -2.18; Ir 0.57 2.01 -2.18; O -1.71 2.32 1.50; Si -0.48 3.12 0.83; Si 0.80 -2.13 2.55; Si 3.06 -1.38 0.77; O -2.20 -2.81 -0.28; Ir 0.55 -2.69 -2.29; O 1.43 1.26 3.08; O 2.33 -1.86 2.15; Ir -2.19 1.97 -2.27; O 0.32 -1.04 3.62; O 0.57 3.53 1.98; Ir -2.16 -2.70 -2.23; Ir -3.54 -0.31 -2.19; O 3.27 -2.65 -0.16; O -2.64 -2.46 2.20; Si 1.83 2.77 2.64; Si -3.00 1.90 2.36; O -2.85 0.49 3.14; O 3.03 2.69 1.57; Si 0.97 0.29 4.31; Ir 0.55 0.41 -4.40; Ir 3.34 1.98 -2.21; O 4.34 -0.48 1.20; O 0.49 -3.61 3.04; Ir 3.29 -2.71 -2.17; O -4.27 1.74 1.37; Ir -0.82 -1.95 -4.43; O -4.89 -0.28 -0.42; Ir -2.19 0.40 -4.40; Ir 1.92 -1.93 -4.40; Ir 4.64 -0.37 -2.28; Ir -0.80 2.77 -4.39; O -0.18 0.99 5.19; Ir 1.91 2.74 -4.32; Ir 3.27 0.41 -4.40; Si -5.42 0.97 0.53; O -3.11 3.04 3.50; Si -3.66 -0.41 4.21; O 2.23 -0.13 5.21; Ir -4.90 2.07 -2.26; O 2.22 3.61 3.94; O -2.55 -1.11 5.14; Si 5.29 -0.40 2.52; Ir -3.51 -1.94 -4.40; O -0.81 3.47 4.87; O 4.90 0.85 3.47; Si -0.16 -4.30 4.36; O -1.44 -3.47 4.86; Ir -3.53 2.77 -4.38; O 5.16 -1.81 3.25; Si -0.20 2.43 5.95; O -6.11 2.08 -0.46; Si -1.78 -2.28 5.91; O 5.99 -2.77 -0.17; Ir -4.88 0.43 -4.43; Ir 4.64 -1.96 -4.36; Ir 0.55 -1.15 -6.60; Ir -0.81 1.20 -6.60; O -0.45 -1.71 6.59; O -4.64 0.49 5.10; Ir 5.99 -2.74 -2.18; O 3.71 -2.30 5.40; Si 4.63 -2.94 4.27; Ir 1.91 1.20 -6.58; Si 3.02 -1.11 6.24; Ir -2.17 -1.16 -6.60; O 1.33 2.69 6.40; Ir 3.27 -1.16 -6.59; Ir 0.55 3.54 -6.60; Ir -0.82 -3.53 -6.62; Ir -3.54 1.19 -6.62; Ir 1.91 -3.51 -6.59; O -1.11 2.50 7.25; O 2.03 -1.76 7.32; Ir -2.16 3.56 -6.60; O -3.65 2.28 6.76; O -2.74 -2.88 7.04; Ir -7.54 2.00 -2.20; O 4.18 -0.27 6.95; Si 0.52 -1.95 7.86; Si -4.99 1.60 6.22; Ir -6.26 2.78 -4.44; Ir -4.89 -1.16 -6.62; O -5.86 2.78 5.53; Si 2.21 2.75 7.77; Si -2.57 2.34 7.93; Ir 7.36 -1.96 -4.33; Ir -0.81 -0.38 -8.81; Ir 5.99 -1.16 -6.60; O 2.41 1.35 8.59; Ir 1.90 -0.38 -8.84; O 0.24 -0.78 9.02; Ir 0.55 1.98 -8.83; Ir -6.26 1.19 -6.60; O -2.52 0.98 8.79; O 0.24 -3.35 8.62; Ir 0.54 -2.74 -8.84; Ir -2.18 1.97 -8.83; O -5.83 0.94 7.41; Ir -2.18 -2.73 -8.84; Ir -3.54 -0.38 -8.85; Ir 3.25 1.97 -8.82; Si 5.47 -0.18 7.91; O 1.39 3.76 8.75; O -4.04 -1.12 8.69; Ir 3.27 -2.73 -8.80; Ir 4.62 -0.38 -8.82; O -2.81 3.60 8.96; Ir -4.90 1.98 -8.82; O 5.50 -1.33 9.09; Ir 0.07 1.25 10.75; Ir -1.23 -1.15 10.70; Ir 1.44 -1.12 10.70; Ir 2.75 1.26 10.58; Ir 5.98 -2.74 -8.83; Ir 0.56 0.42 -11.02; Ir -2.64 1.17 10.74; Ir 0.11 -3.48 10.62; Ir -0.82 -1.96 -11.01; Ir -2.18 0.40 -11.00; Ir 1.41 3.62 10.67; Ir -1.34 3.52 10.72; Ir 1.89 -1.94 -11.07; Ir -0.82 2.78 -11.08; Ir -4.03 -1.10 10.66; Ir 1.88 2.77 -11.05; Ir 4.16 -1.13 10.71; Ir 3.24 0.42 -11.08; Ir 2.82 -3.51 10.67; Ir -3.54 -1.93 -11.09; Ir -7.62 1.97 -8.81; Ir -3.56 2.74 -10.99; Ir -5.36 1.24 10.72; Ir 4.61 -1.95 -10.97; Ir -4.92 0.40 -11.03; Ir -2.18 -4.29 -11.09; Ir 6.82 -1.14 10.70; Ir -6.26 2.78 -11.07"}, "notes_on_the_results": {"doubts": ["A form that counts at the interface moves three or more of the host's atoms by over 0.6 Å in this narrow cell, so its energy may depend on the coverage. ", "In PBEsol and RPBE, at the interface, there's no value. Another form or spin state lies over 0.05 eV below r²SCAN's lowest there, in those methods."]}, "run_times": ["relaxations with the learned potential PET-MAD, which propose the guest's sites, 3 runs (108 to 146 atoms): 173 to 875 s each on 16 vCPUs (AMD EPYC, Intel Xeon).", "r²SCAN relaxation, 4 runs (108 to 109 atoms): 135 to 554 s each on 8 vCPUs (AMD EPYC).", "r²SCAN single point, with a search for lower electronic states, in the DFT code, 9 runs (108 to 147 atoms): 302 to 1,768 s each on 16 vCPUs (AMD EPYC, Intel Xeon).", "r²SCAN single point, with a search for lower electronic states, in the DFT code, 3 runs (108 to 146 atoms): 43 to 72 s each on one H200.", "PBEsol stresses of the perfect crystal, for its lattice, in the DFT code (1 atoms): 5 s on 16 vCPUs (AMD EPYC).", "PBEsol single point, with a search for lower electronic states, in the DFT code, 2 runs (108 to 147 atoms): 182 to 325 s each on 16 vCPUs (AMD EPYC).", "PBEsol single point, with a search for lower electronic states, in the DFT code, 3 runs (108 to 146 atoms): 22 to 30 s each on one H200.", "RPBE stresses of the perfect crystal, for its lattice, in the DFT code (1 atoms): 5 s on 16 vCPUs (AMD EPYC).", "RPBE single point, with a search for lower electronic states, in the DFT code, 2 runs (108 to 147 atoms): 146 to 723 s each on 16 vCPUs (AMD EPYC, Intel Xeon).", "RPBE single point, with a search for lower electronic states, in the DFT code, 5 runs (108 to 147 atoms): 26 to 38 s each on one H100.", "r²SCAN relaxation, 3 runs (145 to 146 atoms): 18 to 23 s each on one H100.", "r²SCAN relaxation, 20 runs (145 to 147 atoms): 360 to 1,234 s each on 16 vCPUs (AMD EPYC, AMD EPYC 9755, Intel Xeon).", "r²SCAN relaxation (146 atoms): 22 s on one H200.", "r²SCAN single point, with a search for lower electronic states, in the DFT code, 2 runs (146 to 147 atoms): 82 to 92 s each on one H100.", "PBEsol single point, with a search for lower electronic states, in the DFT code, 2 runs (146 to 147 atoms): 36 to 39 s each on one H100."]}